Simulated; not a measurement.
{"formula": "Rb2SrZn2Se4", "space_group": "C2/m", "property": "Bader charges", "method": {"name": "r²SCAN+rVV10, with Bader's analysis of the density", "program": "our DFT code", "known_error": "In our tests on over 100 crystals, our DFT code's and VASP's mean charges of an element differed by 0.01 e in the median, and by about 0.3 e at most, in perchlorates, where our DFT code's match a calculation with all the electrons."}, "notes": ["Sites are numbered by element in the order of the structure's list, and are given only where an element's atoms differ by 0.05 e or more.", "A Bader charge is not an oxidation state: in a salt it's usually smaller, and in an alloy it also counts how the atoms share the space.", "Our own script averages the atoms' charges, and gives any maximum of the density on a bond between two like atoms of a non-metal or metalloid to those atoms.", "The remaining notes are on the crystal's structure and ground state.", "The gap in r²SCAN+rVV10 is typically 20 to 30% too narrow, by our tests."], "values": {"mean_charges_e": {"Rb": 0.8, "Sr": 1.48, "Zn": 0.76, "Se": -1.15}, "charges_of_unlike_sites_e": {"Se1": -1.08, "Se2": -1.23}, "mean_basin_volumes_Å3": {"Rb": 29.0, "Sr": 18.7, "Zn": 14.8, "Se": 38.1}}, "structure": {"cell": {"a": 16.198, "b": 4.202, "c": 8.162, "beta": 110.4}, "sites": [["Rb", "4i", 0.1271, 0, 0.545], ["Sr", "2a", 0, 0, 0], ["Zn", "4i", 0.3279, 0, 0.028], ["Se", "4i", 0.2086, 0, 0.1643], ["Se", "4i", 0.4723, 0, 0.244]], "relaxed_in": "r²SCAN+rVV10", "starting_structure": "a calculated one from the Alexandria database"}, "ground_state": {"method": "r²SCAN+rVV10", "program": "our DFT code", "energy_above_hull_meV_per_atom": 18, "magnetic_order": "none"}, "run_times": {"this_property": ["Our DFT code, r²SCAN+rVV10 single point with Bader charges (9 atoms, 160 k-points): 36 s on 4 vCPUs (Intel Xeon)."]}}